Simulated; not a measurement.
{"formula": "Na3Li2TcO6", "space_group": "C2/m", "property": "Bader charges", "method": {"name": "r²SCAN, with Bader's analysis of the density", "program": "our DFT code", "known_error": "In our tests on over 100 crystals, our DFT code's and VASP's mean charges of an element differed by 0.01 e in the median, and by about 0.3 e at most, in perchlorates, where our DFT code's match a calculation with all the electrons."}, "notes": ["A Bader charge is not an oxidation state: in a salt it's usually smaller, and in an alloy it also counts how the atoms share the space.", "Our own script averages the atoms' charges, and gives any maximum of the density on a bond between two like atoms of a non-metal or metalloid to those atoms.", "The remaining notes are on the crystal's structure and ground state.", "The gap in r²SCAN is typically 20 to 30% too narrow, by our tests."], "structure": {"cell": {"a": 5.226, "b": 9.051, "c": 5.495, "beta": 108.38}, "sites": [["Na", "2a", 0, 0, 0], ["Na", "4g", 0, 0.3224, 0], ["Li", "4h", 0, 0.1669, 0.5], ["Tc", "2d", 0, 0.5, 0.5], ["O", "4i", 0.2738, 0, 0.7062], ["O", "8j", 0.218, 0.3511, 0.7048]], "relaxed_in": "r²SCAN", "starting_structure": "a calculated one from the Alexandria database"}, "values": {"mean_charges_e": {"Na": 0.87, "Li": 0.91, "Tc": 2.73, "O": -1.19}, "mean_basin_volumes_Å3": {"Na": 7.5, "Li": 3.0, "Tc": 8.3, "O": 14.4}}, "ground_state": {"method": "r²SCAN", "program": "our DFT code", "energy_above_hull_meV_per_atom": 12, "magnetic_order": "none"}, "run_times": {"this_property": ["Our DFT code, r²SCAN single point with Bader charges (12 atoms, 288 k-points): 25 s on 4 vCPUs (Intel Xeon)."]}}